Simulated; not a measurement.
{"material": "amorphous Sr₀.₇P₀.₃O₀.₈₈N₀.₃₈ on GaN", "family": "amorphous insulators on GaN and silicon carbide", "design": {"channel": "GaN", "host": "Sr", "guest": "P", "share": 0.3, "nitrogen": 0.3}, "what": "one cell of amorphous Sr₀.₇P₀.₃O₀.₈₈N₀.₃₈", "formula": "Sr33N18O41P14", "method": "Quenched from the melt with the learned potential PET-MAD, which also gave the vibrations, and relaxed with its cell in r²SCAN (our DFT code). The gap with vibrations is from one snapshot, so its difference from the gap at rest is noisy. A gap is at Γ. It passes over one filled level for every 20 anions, and up to as many empty ones that are spread over fewer than ten atoms. The optical permittivity is from r²SCAN in VASP.", "check_against_measurements": {"summary": "Barriers for holes were compared with 18 photoemission values from three groups, mostly of simple oxides on GaN. A change of insulator within one group's values was 0.63 eV off, against 1.03 eV for predicting no change, but among the metal oxides alone it was hardly better than predicting no change. Barriers for electrons failed the same check (1.6 eV off, no better than no change), and oxynitrides, the interface's own dipole and the other properties are unchecked.", "properties": {"barrier for holes": {"bar": "missed, with an error in a change of 0.63 eV, where 0.5 was allowed and predicting no change gives 1.03", "least_change_taken_as_resolved": "0.65 eV"}}, "failed": {"barrier for electrons": "an error in a change of 1.63 eV, against a bar of 0.50 and 1.60 for predicting no change"}}, "known_limit": "Against 12 measured cases on GaN and SiC, ten of this method's conduction edges were within about 0.8 eV, as often high as low. MgO's was about 3 eV too low, and that of an oxide of Al and Ti 1.5 eV too high. So a change in the barrier for electrons between insulators was no better than predicting none.", "caveats": ["By our own rule, a cell is partly crystallised if its cations' strongest Bragg peak is over half a perfect crystal's. Glassy ones have 0.15 to 0.4 of it, and some lie between.", "The hybrid's gaps of these glasses can miss those of real films by about 2 eV either way. Silica's is 9.9 eV against a measured 8.9 (Afanas'ev and Stesmans, 2000), and MgO's barriers on GaN are 2.3 eV for holes and 0.1 for electrons, against a measured 1.2 and 2.8 (Supardan and colleagues, 2019)."], "quench_ps": 13.8, "partly_crystallised": false, "density_g_cm3": 3.854, "optical_permittivity_zz": 3.314, "gap_ev": {"r2scan": 2.464, "hse06": 3.307, "dielectric_dependent_pbe0": 4.442, "dielectric_dependent_pbe0_with_vibrations": 4.242}, "cations": {"P": {"anions_around": 3.714, "median_bond_angstrom": 1.563}, "Sr": {"anions_around": 6.152, "median_bond_angstrom": 2.592}}, "largest_force_left_ev_angstrom": 1.542, "structure_from_learned_potential": {"lattice_angstrom": [[12.326, 0.0, 0.0], [0.0, 12.326, 0.0], [0.0, 0.0, 12.326]], "sites_fractional": [["O", 0.7079, 0.5668, 0.6332], ["P", 0.7811, 0.2406, 0.7358], ["Sr", 0.8294, 0.8096, 0.1086], ["Sr", 0.1433, 0.428, 0.4784], ["P", 0.6623, 0.839, 0.8995], ["P", 0.3904, 0.3123, 0.4962], ["O", 0.2793, 0.6812, 0.2139], ["O", 0.4794, 0.6773, 0.1914], ["O", 0.1276, 0.272, 0.6155], ["N", 0.1105, 0.5312, 0.7974], ["O", 0.2631, 0.0864, 0.3126], ["O", 0.1102, 0.5861, 0.5978], ["Sr", 0.0459, 0.2786, 0.1068], ["Sr", 0.5287, 0.8733, 0.1467], ["N", 0.6138, 0.4089, 0.1778], ["Sr", 0.8769, 0.0013, 0.5703], ["P", 0.8602, 0.4979, 0.0301], ["Sr", 0.0853, 0.6858, 0.1725], ["P", 0.1273, 0.1758, 0.5315], ["P", 0.0703, 0.6234, 0.7111], ["O", 0.061, 0.0787, 0.9945], ["O", 0.4522, 0.8875, 0.3253], ["O", 0.6499, 0.1961, 0.1896], ["N", 0.429, 0.279, 0.018], ["N", 0.7442, 0.315, 0.336], ["P", 0.0716, 0.5218, 0.9248], ["Sr", 0.5422, 0.116, 0.038], ["N", 0.145, 0.2304, 0.4136], ["O", 0.3316, 0.8097, 0.5392], ["Sr", 0.3097, 0.6399, 0.6392], ["N", 0.2057, 0.9909, 0.8605], ["O", 0.8355, 0.2385, 0.8487], ["Sr", 0.8274, 0.0319, 0.8814], ["O", 0.2131, 0.0914, 0.5666], ["O", 0.0139, 0.124, 0.536], ["Sr", 0.2145, 0.9057, 0.6623], ["N", 0.8941, 0.4044, 0.1084], ["Sr", 0.3991, 0.943, 0.8861], ["Sr", 0.4015, 0.3686, 0.1923], ["N", 0.6191, 0.9598, 0.9043], ["O", 0.6279, 0.7623, 1.0], ["Sr", 0.4989, 0.8452, 0.6475], ["N", 0.6988, 0.7127, 0.4778], ["Sr", 0.0149, 0.3301, 0.7764], ["Sr", 0.2744, 0.1476, 0.04], ["O", 0.0253, 0.0699, 0.1871], ["O", 0.1204, 0.8214, 0.3422], ["O", 0.7463, 0.4927, 0.967], ["N", 0.512, 0.6347, 0.5808], ["Sr", 0.6014, 0.3536, 0.9294], ["Sr", 0.5376, 0.4317, 0.6547], ["O", 0.7079, 0.9186, 0.2083], ["O", 0.1308, 0.1885, 0.8508], ["O", 0.6659, 0.29, 0.7436], ["O", 0.8935, 0.9889, 0.0611], ["O", 0.3938, 0.0031, 0.0813], ["Sr", 0.8166, 0.0791, 0.2325], ["Sr", 0.1827, 0.788, 0.918], ["Sr", 0.3818, 0.016, 0.4688], ["P", 0.6734, 0.3134, 0.2321], ["Sr", 0.4726, 0.6654, 0.8852], ["O", 0.0052, 0.031, 0.7968], ["O", 0.8525, 0.3035, 0.6553], ["O", 0.7883, 0.0684, 0.4206], ["Sr", 0.5618, 0.1092, 0.7028], ["N", 0.0753, 0.878, 0.0895], ["O", 0.3605, 0.753, 0.0419], ["O", 0.3511, 0.7702, 0.7897], ["O", 0.4885, 0.4826, 0.8367], ["O", 0.3733, 0.55, 0.0755], ["O", 0.1258, 0.6103, 0.9958], ["P", 0.2427, 0.2112, 0.3227], ["Sr", 0.7905, 0.6308, 0.8176], ["Sr", 0.6331, 0.5872, 0.1043], ["Sr", 0.8454, 0.4955, 0.2805], ["O", 0.6234, 0.769, 0.7995], ["N", 0.3635, 0.2527, 0.3818], ["O", 0.5738, 0.0008, 0.5345], ["Sr", 0.8971, 0.272, 0.4622], ["N", 0.941, 0.5281, 0.9282], ["N", 0.3496, 0.4285, 0.5286], ["O", 0.9529, 0.4552, 0.4318], ["O", 0.84, 0.6081, 0.1007], ["N", 0.937, 0.7119, 0.3174], ["Sr", 0.6612, 0.8944, 0.3957], ["P", 0.636, 0.6426, 0.5607], ["P", 0.0179, 0.9916, 0.0897], ["Sr", 0.3018, 0.1756, 0.734], ["N", 0.4735, 0.2478, 0.5698], ["O", 0.3958, 0.0081, 0.701], ["O", 0.9762, 0.8344, 0.4917], ["O", 0.7898, 0.8274, 0.9001], ["N", 0.2208, 0.2722, 0.2121], ["O", 0.1227, 0.7344, 0.7351], ["P", 0.0084, 0.7922, 0.381], ["P", 0.1042, 0.0651, 0.8651], ["N", 0.4174, 0.2216, 0.9031], ["O", 0.1141, 0.4075, 0.9591], ["P", 0.37, 0.663, 0.1297], ["Sr", 0.412, 0.7156, 0.3907], ["Sr", 0.2634, 0.9206, 0.2199], ["Sr", 0.3238, 0.4134, 0.9156], ["Sr", 0.6172, 0.1655, 0.4339], ["Sr", 0.8899, 0.6172, 0.5206], ["O", 0.946, 0.6344, 0.7068], ["O", 0.7682, 0.1198, 0.6978]]}, "structure_after_r2scan": {"lattice_angstrom": [[12.286, 0.54, -0.075], [0.54, 12.066, -0.422], [-0.075, -0.422, 12.345]], "sites_fractional": [["O", 0.7358, 0.5488, 0.5992], ["P", 0.7831, 0.226, 0.7441], ["Sr", 0.7828, 0.8115, 0.112], ["Sr", 0.1626, 0.4136, 0.4776], ["P", 0.6591, 0.8572, 0.8918], ["P", 0.4065, 0.3276, 0.4969], ["O", 0.301, 0.599, 0.2187], ["O", 0.4837, 0.672, 0.2068], ["O", 0.1317, 0.2652, 0.6102], ["N", 0.1118, 0.5333, 0.8228], ["O", 0.3902, 0.1085, 0.3144], ["O", 0.1283, 0.5693, 0.6212], ["Sr", 0.0367, 0.2771, 0.0832], ["Sr", 0.4651, 0.8961, 0.1909], ["N", 0.5952, 0.367, 0.1424], ["Sr", 0.9246, 0.0278, 0.5595], ["P", 0.8375, 0.5048, 0.0232], ["Sr", 0.1376, 0.7434, 0.2062], ["P", 0.1363, 0.1667, 0.5204], ["P", 0.077, 0.6198, 0.7293], ["O", 0.019, 0.0708, 0.9704], ["O", 0.316, 0.8684, 0.3202], ["O", 0.6867, 0.1798, 0.2059], ["N", 0.4104, 0.2824, 0.9968], ["N", 0.7427, 0.3708, 0.3116], ["P", 0.0609, 0.5419, 0.9486], ["Sr", 0.5602, 0.1281, 0.0355], ["N", 0.2281, 0.178, 0.4323], ["O", 0.3297, 0.7784, 0.5647], ["Sr", 0.3265, 0.6191, 0.6738], ["N", 0.2081, 0.0011, 0.8664], ["O", 0.8388, 0.229, 0.856], ["Sr", 0.8418, 0.0139, 0.873], ["O", 0.1661, 0.057, 0.5772], ["O", 0.023, 0.162, 0.466], ["Sr", 0.2101, 0.8912, 0.68], ["N", 0.8777, 0.4023, 0.088], ["Sr", 0.4177, 0.9539, 0.8731], ["Sr", 0.3861, 0.3762, 0.171], ["N", 0.6317, 0.9829, 0.8661], ["O", 0.6065, 0.8218, 0.9988], ["Sr", 0.5016, 0.819, 0.6415], ["N", 0.7266, 0.6394, 0.4089], ["Sr", 0.998, 0.3467, 0.7862], ["Sr", 0.2775, 0.1446, 0.0296], ["O", 0.0041, 0.101, 0.1693], ["O", 0.0319, 0.9084, 0.3481], ["O", 0.7329, 0.5025, 0.9465], ["N", 0.539, 0.6198, 0.5331], ["Sr", 0.5822, 0.3727, 0.9319], ["Sr", 0.5591, 0.4282, 0.6496], ["O", 0.6614, 0.9331, 0.2456], ["O", 0.1088, 0.1992, 0.8661], ["O", 0.6632, 0.2783, 0.7512], ["O", 0.8977, 0.9621, 0.0688], ["O", 0.4219, 0.0183, 0.0586], ["Sr", 0.838, 0.0472, 0.2645], ["Sr", 0.1981, 0.797, 0.9379], ["Sr", 0.3619, 0.9937, 0.4805], ["P", 0.68, 0.3093, 0.2196], ["Sr", 0.4933, 0.6696, 0.9181], ["O", 0.0165, 0.0342, 0.7693], ["O", 0.8492, 0.289, 0.6661], ["O", 0.7851, 0.1027, 0.4414], ["Sr", 0.5739, 0.0939, 0.6781], ["N", 0.1136, 0.916, 0.0966], ["O", 0.3392, 0.7391, 0.0775], ["O", 0.3618, 0.7696, 0.8146], ["O", 0.472, 0.5008, 0.812], ["O", 0.4165, 0.5414, 0.0547], ["O", 0.0996, 0.6432, 0.0166], ["P", 0.3001, 0.2099, 0.3262], ["Sr", 0.7877, 0.6288, 0.8047], ["Sr", 0.6513, 0.5528, 0.2213], ["Sr", 0.909, 0.5104, 0.2692], ["O", 0.6199, 0.7686, 0.8011], ["N", 0.3603, 0.3234, 0.3718], ["O", 0.5604, 0.9561, 0.5102], ["Sr", 0.8585, 0.3006, 0.4672], ["N", 0.929, 0.5427, 0.9363], ["N", 0.3596, 0.4335, 0.5659], ["O", 0.9773, 0.4428, 0.4334], ["O", 0.8013, 0.6091, 0.1079], ["N", 0.9913, 0.6889, 0.3252], ["Sr", 0.7067, 0.8552, 0.4142], ["P", 0.6635, 0.6032, 0.5078], ["P", 0.0148, 0.0007, 0.0825], ["Sr", 0.2895, 0.1719, 0.7335], ["N", 0.494, 0.2377, 0.5386], ["O", 0.3969, 0.0034, 0.6854], ["O", 0.9028, 0.8352, 0.482], ["O", 0.7852, 0.8214, 0.9037], ["N", 0.2302, 0.2327, 0.2207], ["O", 0.1243, 0.7325, 0.7566], ["P", 0.9391, 0.8189, 0.3522], ["P", 0.0965, 0.0706, 0.8597], ["N", 0.3966, 0.2269, 0.8891], ["O", 0.1141, 0.4311, 0.9912], ["P", 0.3828, 0.6381, 0.139], ["Sr", 0.3761, 0.6967, 0.3954], ["Sr", 0.168, 0.0148, 0.2804], ["Sr", 0.3114, 0.4276, 0.8969], ["Sr", 0.5935, 0.1146, 0.3843], ["Sr", 0.9286, 0.6283, 0.5112], ["O", 0.9529, 0.6366, 0.7114], ["O", 0.7804, 0.1027, 0.6998]]}, "run_times": ["r²SCAN and HSE06 on the channel's crystal in our DFT code (4 atoms): 11 s on 16 vCPUs (Intel Xeon).", "melt, quench and vibrations of the glass with PET-MAD, 6 runs (106 atoms): 1,829 to 1,896 s each on 4 vCPUs (AMD EPYC).", "r²SCAN relaxation of the glass in our DFT code, 6 runs (106 atoms): 182 to 665 s each on 16 vCPUs (AMD EPYC, Intel Xeon).", "levels of the glass in our DFT code, once with HSE06 and twice with dielectric-dependent PBE0, 6 runs (106 atoms): 211 to 409 s each on 16 vCPUs (AMD EPYC, Intel Xeon).", "melt and quench of the insulator on the channel with PET-MAD, 10 runs (289 atoms): 695 to 4,413 s each on 16 vCPUs (AMD EPYC, Intel Xeon).", "r²SCAN relaxation of the stack in our DFT code, 10 runs (379 atoms): 596 to 2,783 s each on 16 vCPUs (AMD EPYC, Intel Xeon)."]}